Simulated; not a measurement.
{"formula": "ZrCu3Si2", "space_group": "C2/m", "property": "plasma frequency and Fermi velocity", "method": {"name": "r²SCAN", "program": "The DFT code and BoltzTraP2 26.3.1", "known_error": "In our tests on 28 metals, its plasma frequencies missed the measured ones by 13% in the median and were mostly too high, most of all in the magnets Fe and FeSn, at 1.7 and 2.6 times the measured."}, "notes": ["BoltzTraP2 interpolated the bands from 352 irreducible k-points. The sums over the Fermi surface are at 300 K, without spin–orbit coupling. The plasma frequency is Drude's, unscreened. All electrons are taken to have one mean free path λ, which isn't calculated. Correlations that make electrons heavier are left out."], "values": {"plasma_frequency_eV": 3.86, "rms_fermi_velocity_1e5_m_per_s": 5.64, "resistivity_times_mean_free_path_1e-16_ohm_m2": 19.5, "lowest_plasma_frequency_eV": 3.53, "highest_plasma_frequency_eV": 4.14, "resistivity_times_mean_free_path_along_best_axis_1e-16_ohm_m2": 17.2, "resistivity_times_mean_free_path_along_worst_axis_1e-16_ohm_m2": 22.4}, "structure": {"cell": {"a": 14.079, "b": 3.775, "c": 7.059, "beta": 116.52}, "sites": [["Zr", "4i", 0.1455, 0, 0.0634], ["Cu", "4i", 0.0422, 0, 0.3781], ["Cu", "4i", 0.3131, 0, 0.5415], ["Cu", "4i", 0.3985, 0, 0.3032], ["Si", "4i", 0.1997, 0, 0.7088], ["Si", "4i", 0.4803, 0, 0.8271]], "relaxed_in": "r²SCAN", "starting_structure": "a calculated one from the Alexandria database"}, "ground_state": {"method": "r²SCAN", "program": "dft", "energy_above_hull_meV_per_atom": 34, "magnetic_order": "none"}, "notes_on_the_results": {"notes": ["The plasma frequency is 4.14 eV at 14° from c, 3.89 along b and 3.53 at 14° from the normal to the bc plane, with a root mean square of 3.86. On their own k-mesh, these sums have 0.25 states per eV and atom at the Fermi level.", "The resistivity times λ is 17.2 × 10⁻¹⁶ Ω m² at 17° from c, 19.5 along b and 22.4 at 17° from the normal to the bc plane, with a harmonic mean of 19.5."]}, "run_times": {"this_property": ["r²SCAN single point with band energies, 3 runs (12 atoms, 288 k-points): from 9 s (bands at 137 k-points) to 20 s (bands at 320 k-points) on 16 vCPUs (AMD EPYC), summing to 43 s.", "BoltzTraP2, band interpolation and Boltzmann transport, 2 runs (12 atoms, 4 bands): 5 s (137 irreducible k-points) and 5 s (352 irreducible k-points) on 4 vCPUs (Intel Xeon).", "Together these used 12 vCPU-minutes."]}}